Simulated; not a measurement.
{"formula": "Y3Fe2", "space_group": "P4/mbm", "property": "plasma frequency and Fermi velocity", "method": {"name": "r²SCAN", "program": "The DFT code and BoltzTraP2 26.3.1", "known_error": "In our tests on 28 metals, its plasma frequencies missed the measured ones by 13% in the median and were mostly too high, most of all in the magnets Fe and FeSn, at 1.7 and 2.6 times the measured."}, "notes": ["BoltzTraP2 interpolated the bands from 236 irreducible k-points. The sums over the Fermi surface are at 300 K, without spin–orbit coupling. The plasma frequency is Drude's, unscreened. All electrons are taken to have one mean free path λ, which isn't calculated. Correlations that make electrons heavier are left out.", "These are the figures of the magnetic order that is given, and can change much with that order.", "The remaining notes are on the crystal's structure and ground state.", "r²SCAN puts the magnetic metals Cr, Fe and Co too low in energy beside many of their compounds, so one that has been made can seem unstable, most of all where that element is among its competing phases.", "r²SCAN can give a metal moments that are too large, or that the real one lacks, and can choose the wrong order."], "values": {"plasma_frequency_eV": 1.98, "rms_fermi_velocity_1e5_m_per_s": 1.83, "resistivity_times_mean_free_path_1e-16_ohm_m2": 27.1, "lowest_plasma_frequency_eV": 1.92, "highest_plasma_frequency_eV": 2.0, "resistivity_times_mean_free_path_along_best_axis_1e-16_ohm_m2": 26.6, "resistivity_times_mean_free_path_along_worst_axis_1e-16_ohm_m2": 28.3, "spin_polarisation_of_current_percent": 4}, "structure": {"cell": {"a": 7.65, "c": 4.095}, "sites": [["Y", "2a", 0, 0, 0], ["Y", "4h", 0.1735, 0.6735, 0.5], ["Fe", "4g", 0.3918, 0.8918, 0]], "relaxed_in": "r²SCAN", "starting_structure": "a calculated one from the Alexandria database"}, "ground_state": {"method": "r²SCAN", "program": "dft", "energy_above_hull_meV_per_atom": 162, "magnetic_order": "ferromagnetic"}, "notes_on_the_results": {"notes": ["The plasma frequency is 2.00 eV in the ab plane and 1.92 along c, with a root mean square of 1.98.", "The resistivity times λ is 26.6 × 10⁻¹⁶ Ω m² in the ab plane and 28.3 along c, with a harmonic mean of 27.1.", "The mean plasma frequency is 1.42 eV for the majority spin and 1.37 eV for the minority spin, which add in squares. In these sums the two spins have 0.21 and 0.86 states per eV and atom, with root-mean-square velocities of 2.98 and 1.42 × 10⁵ m/s. With one relaxation time, the current's spin polarisation is 4%, in favour of the majority spin.", "The remaining notes are on the crystal's structure and ground state.", "Another structure of this formula, one built by analogy in space group Pnnm, lies 43 meV per atom below the crystal."]}, "run_times": {"this_property": ["r²SCAN single point with band energies, 5 runs (10 atoms, 512 k-points, spin-polarised): from 15 s (bands at 96 k-points) to 60 s (bands at 320 k-points) on 16 vCPUs, summing to 2.7 min.", "BoltzTraP2, band interpolation and Boltzmann transport, 3 runs (10 atoms, 15 bands): from 5 s (42 irreducible k-points) to 6 s (236 irreducible k-points) on 4 vCPUs (AMD EPYC), summing to 16 s.", "Together these used 45 vCPU-minutes."]}}